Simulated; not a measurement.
{"formula": "Gd2SiCl2", "space_group": "P-3m1", "property": "relaxed structure and formation energy", "method": {"name": "r²SCAN+rVV10", "program": "dft", "known_error": "On layered crystals in our tests, it missed measured formation enthalpies by 0.08 eV per atom and volumes by 1.9% on average. Its competing phases and elements may have used any of our builds. Put on one zero, their energies agreed within 0.13 meV per atom in nine of ten, but about one magnetic run in fifty ended in another state."}, "notes": ["A learned potential took the relaxation's first steps, and DFT finished it. No distortion of lower symmetry was looked for, except any that an order of spins or orbitals brings, so the crystal may be unstable against one.", "The hull is built from a list of measured and predicted phases of these elements, in the same method. Most of those were relaxed by a learned potential and then loosely by DFT, which in a few left the potential's cell as it was.", "The formation energy is relative to ferromagnetic hcp Gd, diamond Si and Cl₂ molecules.", "Our list of phases has no other structure of this formula, so none was compared.", "Its gap is called direct or indirect in the zone of the magnetic cell, which is twice as large as the crystal's primitive cell and folds its bands.", "r²SCAN+rVV10 can choose the wrong magnetic order, or give one to a crystal that really has none."], "caution": "Some of these results are doubtful; see the notes after them.", "values": {"formation_energy_eV_per_atom": -1.81, "energy_above_hull_meV_per_atom": 10, "cohesive_energy_eV_per_atom": 5.01, "band_gap_eV": 0.14, "gap_is_direct": true, "least_direct_gap_eV": 0.14, "density_g_per_cm3": 5.15, "volume_Å3_per_atom": 26.68, "magnetic_order": "antiferromagnetic", "kind_of_order_is_decided_in_this_method": true, "net_moment_μB_per_formula_unit": 0.0, "dimensions_of_bonding": 2, "is_polar": false, "nearest_neighbours_Å": {"Gd–Cl": 2.83, "Gd–Si": 2.88}, "neighbours": {"Gd": "3 Cl at 2.83 Å and 3 Si at 2.88 Å", "Si": "6 Gd at 2.88 Å [octahedron]", "Cl": "3 Gd at 2.83 Å"}, "lowest_mixture_of_other_formulas": [{"formula": "GdCl3", "space_group": "P6_3/m", "share_of_atoms": 0.444, "formation_energy_eV_per_atom": -2.69, "structure_is_from": "the Materials Project"}, {"formula": "Gd5Si4", "space_group": "Pnma", "share_of_atoms": 0.4, "formation_energy_eV_per_atom": -0.838, "structure_is_from": "the Materials Project"}, {"formula": "Gd3SiCl3", "space_group": "I4_132", "share_of_atoms": 0.156, "formation_energy_eV_per_atom": -1.86, "structure_is_by_analogy": true}], "energy_above_that_mixture_meV_per_atom": 10}, "structure": {"cell": {"a": 4.102, "c": 9.154}, "sites": [["Gd", "2d", "1/3", "2/3", 0.1788], ["Si", "1a", 0, 0, 0], ["Cl", "2d", "1/3", "2/3", 0.6517]], "relaxed_in": "r²SCAN+rVV10", "before_relaxation": {"source": "a calculated one from the Open Quantum Materials Database", "space_group": "P-3m1", "cell": {"a": 4.091, "c": 9.904}, "sites": [["Gd", "2d", "1/3", "2/3", 0.1658], ["Si", "1a", 0, 0, 0], ["Cl", "2d", "1/3", "2/3", 0.6759]]}}, "notes_on_the_results": {"notes": ["Through its 3 Cl, Gd shares corners with 6 Gd (Gd–Cl–Gd 93°). That count leaves out Si.", "The strongest bonds, judged by their lengths, form layers, and the shortest contact between those is Cl–Cl at 3.65 Å.", "In r²SCAN+rVV10, a gap as narrow as this crystal's is often half the real one, or less."]}, "run_times": {"relaxation_and_ground_state": ["The learned potential PET-OMat, first guess at the structure, which DFT may not use (5 atoms): 10 s on 4 vCPUs (Intel Xeon).", "r²SCAN+rVV10 single point, 11 runs (spin-polarised): from 7 s (5 atoms, 243 k-points, light settings) to 26 s (10 atoms, 150 k-points, light settings) on 4 vCPUs, summing to 2.5 min.", "r²SCAN+rVV10 single point, 7 runs (10 atoms, spin-polarised, light settings): from 6 s to 16 s (both of those: 200 k-points) on 16 vCPUs, summing to 73 s.", "r²SCAN+rVV10 relaxation, 7 runs (spin-polarised): from 9 s (5 atoms, 243 k-points, 7 steps) to 49 s (10 atoms, 432 k-points, 4 steps) on 16 vCPUs, summing to 1.9 min.", "r²SCAN+rVV10 single point with band energies, 5 runs (10 atoms, 432 k-points, spin-polarised): from 18 s (bands at 10 k-points) to 48 s (bands at 162 k-points) on 16 vCPUs, summing to 2.8 min.", "Together these used 1.7 vCPU-hours."]}}